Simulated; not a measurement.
{"series": "Monolayers with B on the site of a cation", "what_changes": "the host", "about": "These values are gathered from the members' own records, and the series may have further members that aren't given here. A pair of members is compared in the methods that have both. The methods disagree on it if two put it in opposite orders, each by more than any stated margin, and it's otherwise too close to tell if one is within that margin. Signs are counted likewise. A percentage is null where the mean size is within the margin. Agreement between methods doesn't show that they're right.", "quantities": [{"quantity": "the neutral defect's formation energy, with every element from its own phase, in eV", "methods_and_checks": ["Plane-wave DFT, of single defects or pairs in free-standing monolayers, in cells of 72 to 252 sites at Γ, with no spin–orbit coupling. Each charge's lowest shape and spin was searched for, and charged cells are corrected to a lone defect. HSE06, r²SCAN+rVV10 and rev-vdW-DF2 are relaxed on their own lattices. The screened hybrid, whose exact exchange follows the sheet's screening, is a single point on HSE06's structure. X_Y is X on a site of Y, v a vacancy, ad an adatom and i an interstitial. The levels missed their lab check, by about 15% of the gap against 12 that were measured on substrates, and ordered those no better than chance. HSE06's type of doping was right in 24 of 26 cases. No formation energy was checked against a measurement."], "members": [{"member": "B_Mo in MoS₂", "HSE06": 5.67, "r²SCAN+rVV10": 5.3, "rev-vdW-DF2": 5.1}, {"member": "B_W in WS₂", "HSE06": 5.69, "r²SCAN+rVV10": 5.3, "rev-vdW-DF2": 5.09}, {"member": "B_W in WSe₂", "HSE06": 5.1, "r²SCAN+rVV10": 4.74, "rev-vdW-DF2": 4.56}, {"member": "B_Mo in MoSe₂", "HSE06": 5.23, "r²SCAN+rVV10": 4.93, "rev-vdW-DF2": 4.76}, {"member": "B_Mo in MoTe₂", "HSE06": 4.13, "r²SCAN+rVV10": 3.93, "rev-vdW-DF2": 3.87}, {"member": "B_In in InSe", "HSE06": 2.0, "r²SCAN+rVV10": 1.96, "rev-vdW-DF2": 1.7}, {"member": "B_Sn in SnS₂", "note": "At the charge 0, r²SCAN+rVV10 has another shape or spin than HSE06, and rev-vdW-DF2 starts from that.", "HSE06": 2.25, "r²SCAN+rVV10": 2.52, "rev-vdW-DF2": 1.85}, {"member": "B_Sn in SnSe₂", "note": "The defect overlaps its images, so this value depends on the cell's size. In r²SCAN+rVV10 it moves by +0.24 eV from Γ to the zone's boundary. In r²SCAN+rVV10 a carrier spreads over the cell, unlike in HSE06.", "HSE06": 2.2, "r²SCAN+rVV10": 2.35}, {"member": "B_Ga in GaSe", "HSE06": 1.68, "r²SCAN+rVV10": 1.59, "rev-vdW-DF2": 1.48}, {"member": "B_Ga in GaS", "HSE06": 1.42, "r²SCAN+rVV10": 1.35, "rev-vdW-DF2": 1.2}], "agreement": {"margin": 0.1, "all methods": {"on_each_member's_sign": {"agree": 10, "disagree": 0}, "on_each_pair's_order": {"agree": 43, "disagree": 0, "too_close_to_tell": 2}}, "r²SCAN+rVV10 against HSE06": {"on_each_member's_sign": {"agree": 10, "disagree": 0}, "on_each_pair's_order": {"agree": 43, "disagree": 0, "too_close_to_tell": 2}, "mean_difference": -0.14, "mean_absolute_difference_as_percent_of_the_mean_size": 6.3, "mean_absolute_difference_in_changes_between_members_as_percent_of_their_mean_size": 12.9}, "rev-vdW-DF2 against HSE06": {"on_each_member's_sign": {"agree": 9, "disagree": 0}, "on_each_pair's_order": {"agree": 35, "disagree": 0, "too_close_to_tell": 1}, "mean_difference": -0.396, "mean_absolute_difference_as_percent_of_the_mean_size": 10.7, "mean_absolute_difference_in_changes_between_members_as_percent_of_their_mean_size": 8.8}}}, {"quantity": "the (+1/0) level, in eV above the middle of each method's own gap", "methods_and_checks": ["Plane-wave DFT, of single defects or pairs in free-standing monolayers, in cells of 72 to 252 sites at Γ, with no spin–orbit coupling. Each charge's lowest shape and spin was searched for, and charged cells are corrected to a lone defect. HSE06, r²SCAN+rVV10 and rev-vdW-DF2 are relaxed on their own lattices. The screened hybrid, whose exact exchange follows the sheet's screening, is a single point on HSE06's structure. X_Y is X on a site of Y, v a vacancy, ad an adatom and i an interstitial. The levels missed their lab check, by about 15% of the gap against 12 that were measured on substrates, and ordered those no better than chance. HSE06's type of doping was right in 24 of 26 cases. No formation energy was checked against a measurement."], "members": [{"member": "B_Mo in MoS₂", "note": "HSE06's gap is 2.22 eV.", "HSE06": -0.87, "screened hybrid": -0.86, "r²SCAN+rVV10": -0.88, "rev-vdW-DF2": -0.87}, {"member": "B_W in WS₂", "note": "HSE06's gap is 2.36 eV.", "HSE06": -0.95, "screened hybrid": -0.93, "r²SCAN+rVV10": -0.95, "rev-vdW-DF2": -0.91}, {"member": "B_W in WSe₂", "note": "HSE06's gap is 2.08 eV.", "HSE06": -0.83, "screened hybrid": -0.81, "r²SCAN+rVV10": -0.81, "rev-vdW-DF2": -0.83}, {"member": "B_Mo in MoSe₂", "note": "HSE06's gap is 1.98 eV.", "HSE06": -0.79, "screened hybrid": -0.76, "r²SCAN+rVV10": -0.76, "rev-vdW-DF2": -0.8}, {"member": "B_Mo in MoTe₂", "note": "HSE06's gap is 1.57 eV.", "HSE06": -0.65, "screened hybrid": -0.58, "r²SCAN+rVV10": -0.59, "rev-vdW-DF2": -0.61}, {"member": "B_In in InSe", "note": "HSE06's gap is 2.27 eV.", "HSE06": -1.13, "screened hybrid": -1.12, "r²SCAN+rVV10": -1.14, "rev-vdW-DF2": -0.9}, {"member": "B_Sn in SnS₂", "note": "HSE06's gap is 2.52 eV. At the charge +1, r²SCAN+rVV10 has another shape or spin than HSE06, and rev-vdW-DF2 starts from that. At the charge 0, r²SCAN+rVV10 has another shape or spin than HSE06, and rev-vdW-DF2 starts from that. In HSE06 the charge 0 is never the lowest (negative U).", "HSE06": 0.54, "screened hybrid": 0.49, "r²SCAN+rVV10": 0.4, "rev-vdW-DF2": 0.28}, {"member": "B_Sn in SnSe₂", "note": "HSE06's gap is 1.52 eV. In r²SCAN+rVV10 and r²SCAN+rVV10 with spin–orbit coupling a carrier spreads over the cell, unlike in HSE06.", "HSE06": 0.38, "screened hybrid": 0.35, "r²SCAN+rVV10": 0.21}, {"member": "B_Ga in GaSe", "note": "HSE06's gap is 2.85 eV. In HSE06 and the screened hybrid the perfect sheet's own level for trapped holes is deeper than this one or within 0.2 eV of it, so in this step the defect holds them little better, if at all.", "HSE06": -1.6, "screened hybrid": -1.61, "r²SCAN+rVV10": -1.55, "rev-vdW-DF2": -1.21}, {"member": "B_Ga in GaS", "note": "HSE06's gap is 3.24 eV.", "HSE06": -1.67, "screened hybrid": -1.68, "r²SCAN+rVV10": -1.62, "rev-vdW-DF2": -1.47}], "agreement": {"margin": 0.1, "all methods": {"on_each_member's_sign": {"agree": 10, "disagree": 0}, "on_each_pair's_order": {"agree": 35, "disagree": 0, "too_close_to_tell": 10}}, "screened hybrid against HSE06": {"on_each_member's_sign": {"agree": 10, "disagree": 0}, "on_each_pair's_order": {"agree": 40, "disagree": 0, "too_close_to_tell": 5}, "mean_difference": 0.006, "mean_absolute_difference_as_percent_of_the_mean_size": 2.8, "mean_absolute_difference_in_changes_between_members_as_percent_of_their_mean_size": 4.7}, "r²SCAN+rVV10 against HSE06": {"on_each_member's_sign": {"agree": 10, "disagree": 0}, "on_each_pair's_order": {"agree": 40, "disagree": 0, "too_close_to_tell": 5}, "mean_difference": -0.012, "mean_absolute_difference_as_percent_of_the_mean_size": 5.7, "mean_absolute_difference_in_changes_between_members_as_percent_of_their_mean_size": 10.5}, "rev-vdW-DF2 against HSE06": {"on_each_member's_sign": {"agree": 9, "disagree": 0}, "on_each_pair's_order": {"agree": 26, "disagree": 0, "too_close_to_tell": 10}, "mean_difference": 0.07, "mean_absolute_difference_as_percent_of_the_mean_size": 13.0, "mean_absolute_difference_in_changes_between_members_as_percent_of_their_mean_size": 30.1}}}, {"quantity": "the (0/-1) level, in eV above the middle of each method's own gap", "methods_and_checks": ["Plane-wave DFT, of single defects or pairs in free-standing monolayers, in cells of 72 to 252 sites at Γ, with no spin–orbit coupling. Each charge's lowest shape and spin was searched for, and charged cells are corrected to a lone defect. HSE06, r²SCAN+rVV10 and rev-vdW-DF2 are relaxed on their own lattices. The screened hybrid, whose exact exchange follows the sheet's screening, is a single point on HSE06's structure. X_Y is X on a site of Y, v a vacancy, ad an adatom and i an interstitial. The levels missed their lab check, by about 15% of the gap against 12 that were measured on substrates, and ordered those no better than chance. HSE06's type of doping was right in 24 of 26 cases. No formation energy was checked against a measurement."], "members": [{"member": "B_Mo in MoS₂", "note": "HSE06's gap is 2.22 eV.", "HSE06": 0.06, "screened hybrid": 0.11, "r²SCAN+rVV10": 0.11, "rev-vdW-DF2": 0.07}, {"member": "B_W in WS₂", "note": "HSE06's gap is 2.36 eV.", "HSE06": 0.02, "screened hybrid": 0.06, "r²SCAN+rVV10": 0.09, "rev-vdW-DF2": 0.05}, {"member": "B_W in WSe₂", "note": "HSE06's gap is 2.08 eV.", "HSE06": -0.03, "screened hybrid": 0.02, "r²SCAN+rVV10": 0.05, "rev-vdW-DF2": 0.02}, {"member": "B_Mo in MoSe₂", "note": "HSE06's gap is 1.98 eV.", "HSE06": 0.0, "screened hybrid": 0.07, "r²SCAN+rVV10": 0.1, "rev-vdW-DF2": 0.03}, {"member": "B_Mo in MoTe₂", "note": "HSE06's gap is 1.57 eV.", "HSE06": -0.09, "screened hybrid": 0.0, "r²SCAN+rVV10": 0.07, "rev-vdW-DF2": 0.01}, {"member": "B_In in InSe", "note": "No such level was found in or near the gap."}, {"member": "B_Sn in SnS₂", "note": "HSE06's gap is 2.52 eV. At the charge 0, r²SCAN+rVV10 has another shape or spin than HSE06, and rev-vdW-DF2 starts from that. In HSE06 the charge 0 is never the lowest (negative U).", "HSE06": 0.41, "screened hybrid": 0.26, "r²SCAN+rVV10": 0.2, "rev-vdW-DF2": 0.62}, {"member": "B_Sn in SnSe₂", "note": "HSE06's gap is 1.52 eV. The defect overlaps its images, so this value depends on the cell's size. In r²SCAN+rVV10 it moves by -0.21 eV from Γ to the zone's boundary. In r²SCAN+rVV10 and r²SCAN+rVV10 with spin–orbit coupling a carrier spreads over the cell, unlike in HSE06.", "HSE06": 0.68, "screened hybrid": 0.57, "r²SCAN+rVV10": 0.57}, {"member": "B_Ga in GaSe", "note": "HSE06's gap is 2.85 eV. In HSE06 the perfect sheet's own level for trapped electrons is deeper than this one or within 0.2 eV of it, so in this step the defect holds them little better, if at all. At the charge -1 the carrier is lower when spread over the cell in HSE06 and r²SCAN+rVV10, where a higher state that holds it is counted. In HSE06 the charge -1 is never the lowest (negative U).", "HSE06": 1.85, "screened hybrid": 1.74, "r²SCAN+rVV10": 1.68, "rev-vdW-DF2": 1.92}, {"member": "B_Ga in GaS", "note": "HSE06's gap is 3.24 eV. At the charge -1 the carrier is lower when spread over the cell in HSE06 and r²SCAN+rVV10, where a higher state that holds it is counted.", "HSE06": 1.98, "screened hybrid": 1.88, "r²SCAN+rVV10": 1.84, "rev-vdW-DF2": 1.9}], "agreement": {"margin": 0.1, "all methods": {"on_each_member's_sign": {"agree": 4, "disagree": 0, "too_close_to_tell": 5}, "on_each_pair's_order": {"agree": 23, "disagree": 0, "too_close_to_tell": 13}}, "screened hybrid against HSE06": {"on_each_member's_sign": {"agree": 4, "disagree": 0, "too_close_to_tell": 5}, "on_each_pair's_order": {"agree": 27, "disagree": 0, "too_close_to_tell": 9}, "mean_difference": -0.0189, "mean_absolute_difference_as_percent_of_the_mean_size": 15.0, "mean_absolute_difference_in_changes_between_members_as_percent_of_their_mean_size": 12.6}, "r²SCAN+rVV10 against HSE06": {"on_each_member's_sign": {"agree": 4, "disagree": 0, "too_close_to_tell": 5}, "on_each_pair's_order": {"agree": 24, "disagree": 0, "too_close_to_tell": 12}, "mean_difference": -0.0189, "mean_absolute_difference_as_percent_of_the_mean_size": 21.3, "mean_absolute_difference_in_changes_between_members_as_percent_of_their_mean_size": 18.6}, "rev-vdW-DF2 against HSE06": {"on_each_member's_sign": {"agree": 3, "disagree": 0, "too_close_to_tell": 5}, "on_each_pair's_order": {"agree": 17, "disagree": 0, "too_close_to_tell": 11}, "mean_difference": 0.0525, "mean_absolute_difference_as_percent_of_the_mean_size": 13.1, "mean_absolute_difference_in_changes_between_members_as_percent_of_their_mean_size": 10.4}}}]}